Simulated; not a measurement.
{"formula": "TiPt2Cu2", "space_group": "C2/m", "property": "orbital make-up of the electronic states", "method": {"name": "r²SCAN, with Löwdin's projections of the states", "program": "our DFT code", "known_error": "In our tests on 61 crystals, our DFT code and VASP agreed within 0.05 eV on a centre and 1 point on a share nine times in ten, but another choice of orbitals often changes a share by 10 to 60% of itself, and typically moves a centre by 0.1 eV, or by 0.3 for an early metal's d and 0.7 for a metal's p."}, "notes": ["Our DFT code projects the states on free atoms' orbitals, made orthogonal by Löwdin's method, and our own script averages over energy, so counts and shares are approximate.", "A shell's centre is the mean energy of the middle 80% of its filled states, over all its element's atoms, and its marks are the means around their 10% and 90% points. Its count includes its share of the bonds, so a formally empty shell has one too.", "Energies are from the Fermi level, and states are counted down to −12 eV, or −17 for Ti 3d. A shell may have gaps between its marks, so its centre is a mean and needn't be a level. Weight in a distant band can pull a mark far out, and the centre too.", "Densities of states are of both spins, and are converged to about 5%, except beside narrow peaks and in dips. Those at the Fermi level are averaged over about 0.1 eV, so beside a steep edge they take in its tail.", "The rest of the states lies in shells that aren't named, such as most elements' outer s, or in no orbital, as between the atoms. Most metals' empty p shells aren't projected on, so their neighbours' counts and shares take in part of that weight.", "These states are calculated without spin–orbit coupling, which would split Pt 5d."], "structure": {"cell": {"a": 8.434, "b": 3.778, "c": 5.93, "beta": 133.02}, "sites": [["Ti", "2a", 0, 0, 0], ["Pt", "4i", 0.4091, 0, 0.2013], ["Cu", "4i", 0.1945, 0, 0.5903]], "relaxed_in": "r²SCAN", "starting_structure": "a calculated one from the Alexandria database"}, "values": {"filled_shells": {"Ti 3d": {"electrons_per_atom": 2.9, "centre_eV": -2.58, "lower_mark_eV": -5.5, "upper_mark_eV": -0.3}, "Pt 5d": {"electrons_per_atom": 9.0, "centre_eV": -3.67, "lower_mark_eV": -5.6, "upper_mark_eV": -1.3}, "Cu 3d": {"electrons_per_atom": 9.7, "centre_eV": -2.82, "lower_mark_eV": -4.5, "upper_mark_eV": -1.6}}, "states_at_the_fermi_level_per_eV_per_atom": 0.45, "mean_states_per_eV_per_atom_in_ranges_from_the_fermi_level": {"−1.5 to 0 eV": 0.77, "−0.3 to 0 eV": 0.57, "0 to 0.3 eV": 0.41, "0 to 1.5 eV": 0.52}, "shares_at_the_fermi_level_percent": {"Ti 3d": 38, "Pt 5d": 25, "Cu 3d": 9, "the rest": 28}, "states_at_the_fermi_level_per_eV_per_atom_of_its_element": {"Ti 3d": 0.85, "Pt 5d": 0.28, "Cu 3d": 0.1}}, "ground_state": {"method": "r²SCAN", "program": "our DFT code", "energy_above_hull_meV_per_atom": 92, "magnetic_order": "none"}, "notes_on_the_results": {"notes": ["Within 1.5 eV of the Fermi level the density of states, per eV and atom and averaged over about 0.1 eV, is highest (1.56) at the upper end of that range. Within 1.5 eV of the Fermi level it is lowest (0.21) at +0.75 eV."]}, "run_times": {"this_property": ["Our DFT code, r²SCAN single point with density of states (5 atoms, 11×11×11 k-mesh, 20×20×20 k-mesh for the density of states): 64 s on 16 vCPUs (Intel Xeon)."]}}